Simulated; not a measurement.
{"material": "amorphous Si₆₄H₂₅C₁₁ at 2.160 g/cm³", "nominal_atomic_percent": {"C": 11.0, "H": 25.0, "Si": 64.0}, "how_its_cells_were_made": "Learned potentials (NEPs) cooled 6 melts of about 120 atoms (starting temperature 2600 to 3300 K) at 5.7 to 27 K/ps, at the stated density. Of several coolings of each, the amorphous one of lowest energy was annealed by the learned potential PET-MAD. The amorphous ones were 5 from NEP89 and 1 from the NEP fitted to PBEsol. VASP, in r²SCAN+rVV10 without spin, then relaxed each glass's atoms at 0 K. Springs hindered gas molecules from forming while it was hot, and where there is Si they also hinder any O from bonding to C or H. The density is an input. So fast a quench leaves far more dangling bonds than a real film has, and the composition may really crystallise or unmix.", "caution": "Some of these results are doubtful; see the notes after them.", "remarks": ["Some of these results are doubtful; see the notes after them."], "cell": "Number 6 of 6. One cell's values scatter about the glass's.", "atoms_in_the_cell": {"C": 13, "H": 30, "Si": 77}, "structure": {"method": "A learned potential's quench, last relaxed in r²SCAN+rVV10 by our DFT code.", "cubic_cell_side_angstrom": 12.177, "positions_angstrom": {"C": [[10.96, 2.87, 10.61], [1.04, 5.84, 1.24], [3.7, 4.36, 0.26], [1.53, 7.07, 9.46], [3.9, 6.28, 10.87], [4.3, 5.09, 6.15], [7.64, 6.48, 7.39], [3.85, 6.12, 2.69], [3.5, 4.77, 10.96], [4.59, 6.46, 9.49], [5.13, 7.89, 9.12], [8.69, 6.82, 10.64], [4.93, 8.18, 7.6]], "H": [[5.42, 7.39, 7.03], [9.94, 1.86, 6.59], [3.45, 6.45, 3.65], [9.01, 5.82, 10.92], [8.93, 10.32, 1.78], [7.22, 5.79, 0.48], [11.33, 5.55, 11.06], [8.21, 8.77, 8.5], [4.77, 5.56, 2.88], [4.65, 6.45, 11.65], [6.18, 8.03, 9.39], [3.81, 4.62, 5.28], [0.57, 5.2, 0.49], [0.38, 5.83, 2.12], [8.06, 7.45, 7.15], [7.16, 6.51, 8.36], [3.65, 3.28, 0.36], [4.73, 4.62, 0.55], [4.11, 7.01, 2.1], [3.75, 6.0, 6.38], [6.49, 3.62, 4.32], [9.09, 7.05, 9.65], [3.81, 6.3, 8.74], [3.86, 8.05, 7.38], [0.48, 6.92, 9.72], [1.59, 7.85, 8.7], [5.31, 5.35, 5.84], [1.9, 6.15, 9.0], [6.88, 6.26, 6.64], [7.6, 6.82, 10.58]], "Si": [[6.72, 3.17, 10.43], [10.36, 3.56, 3.72], [0.35, 3.23, 4.79], [10.06, 4.67, 1.56], [4.19, 9.62, 4.45], [9.78, 12.09, 11.48], [4.1, 9.07, 10.28], [2.08, 8.52, 4.72], [3.95, 11.54, 7.63], [8.96, 9.94, 9.02], [8.44, 10.19, 11.26], [7.1, 11.03, 5.83], [11.51, 8.76, 11.71], [0.68, 2.13, 1.32], [11.7, 4.45, 10.11], [1.99, 3.39, 7.92], [3.05, 11.2, 0.42], [11.24, 9.19, 9.38], [3.9, 1.06, 11.93], [5.88, 2.32, 7.09], [0.81, 10.32, 8.29], [10.77, 12.0, 3.81], [4.92, 4.53, 9.68], [8.03, 11.73, 7.82], [9.63, 10.13, 3.09], [2.77, 10.74, 9.42], [5.28, 1.52, 1.54], [2.42, 0.06, 6.05], [11.74, 11.06, 12.17], [1.86, 3.93, 10.23], [7.21, 0.52, 4.11], [5.14, 9.82, 6.58], [1.98, 11.06, 2.44], [9.11, 1.48, 0.95], [10.54, 1.34, 9.72], [0.08, 12.17, 2.02], [5.88, 0.38, 8.35], [7.02, 8.11, 3.42], [11.86, 0.18, 7.97], [7.13, 2.71, 0.58], [9.24, 1.46, 3.34], [8.83, 5.05, 7.22], [11.16, 11.07, 5.96], [4.22, 3.81, 7.55], [10.12, 8.87, 6.12], [2.55, 7.55, 10.95], [9.43, 5.3, 4.95], [1.81, 1.91, 11.44], [0.69, 4.78, 6.53], [9.19, 1.55, 7.86], [9.27, 8.07, 11.94], [11.31, 7.61, 7.69], [1.17, 7.61, 0.6], [9.65, 6.99, 1.8], [7.72, 3.24, 8.21], [7.7, 4.75, 1.44], [1.15, 10.28, 5.99], [6.43, 11.72, 2.12], [7.88, 6.03, 3.34], [3.42, 11.86, 4.04], [1.45, 11.82, 11.0], [0.83, 7.04, 6.08], [6.62, 11.37, 11.97], [5.48, 9.53, 2.41], [5.88, 2.32, 4.76], [1.22, 8.86, 2.57], [10.86, 2.9, 0.26], [0.92, 1.71, 6.64], [11.12, 8.37, 2.91], [5.77, 0.97, 10.56], [11.03, 5.27, 7.98], [8.28, 9.36, 4.86], [2.66, 5.03, 1.73], [3.99, 1.89, 3.45], [4.88, 9.85, 0.11], [1.99, 3.13, 3.04], [11.01, 7.11, 4.83]]}}, "density": {"method": "It's an input.", "g_per_cm3": 2.16}, "pressure": {"method": "The static pressure at that density, in r²SCAN+rVV10 by our DFT code.", "known_error": "It was within 1.5 GPa of VASP's in 19 films. It depends on the quench, and isn't a prediction of a deposited film's stress.", "gpa": 2.2}, "thermal_conductivity": {"method": "Calculated by the harmonic theory of Allen and Feldman, in r²SCAN+rVV10 without spin, by our plane-wave PAW DFT code. That relaxed the cell's atoms again at its volume, to 0.003 eV/Å, and found its force constants by perturbation theory, at 500 eV and the k-point (¼, ¼, ¼). They were interpolated to 4×4×4 wavevectors, with the long-ranged forces of the Born charges. A mode's diffusivity sums its couplings to the others by the heat flux, and we gave that sum's delta function a Gaussian's standard deviation of 1.2 meV, which is four spacings of the lower half of the modes. The modes have Bose–Einstein statistics, and the structure is frozen at every temperature. Anharmonicity, the long free paths of sound waves, any electrons' heat and a film's interfaces are left out.", "known_error": "It failed its check, and can read far too low. For 17 films of silicon nitride, silicon and carbon at room temperature, it gave a median 0.7 of the measured value, and 0.4 to 1.0 for eight in ten. It told them apart no better than one constant does. Hydrogenated silicon came out at a third of the measured value, and a bulk diamond-like carbon at under a tenth. Three carbon films read 0.8 to 1.5 at room temperature, and 0.4 to 0.9 at 100 K.", "cautions": ["Some of these results are doubtful; see the notes after them."], "at_300_k_w_per_m_k": 0.667, "along_x_y_and_z_at_300_k_w_per_m_k": [0.566, 0.7, 0.736], "by_temperature_w_per_m_k": {"100 K": 0.398, "150 K": 0.523, "200 K": 0.596, "250 K": 0.639, "300 K": 0.667, "400 K": 0.698, "500 K": 0.714, "600 K": 0.724}, "notes_on_the_results": {"cautions": ["In this cell, halving or doubling the Gaussian changes the value at 100 K by 15%."]}}, "dielectric_response": {"method": "Perturbation theory in r²SCAN+rVV10 by our DFT code, on a shifted 2×2×2 mesh, with the ions' part from the harmonic modes at Γ. One soft mode can dominate that part in a cell.", "known_error": "These weren't checked against measurements, and defect levels in a quenched cell's gap can inflate them. In 16 cells the electronic constant was a median 7% above that of a method in VASP, and the static one 11%.", "electronic_dielectric_constant": 13.3, "static_dielectric_constant": 14.6, "mean_born_charges_e": {"C": -1.1, "H": -0.13, "Si": 0.24}}, "notes_on_the_results": {"caution": ["Some or all of this glass's cells have partly unmixed, into domains about as wide as a cell. So the values can depend on the cell's size, and needn't be a uniform glass's."], "remarks": ["The cells together hold free molecules, which a real film might lose: 1 CH4."]}, "run_times": ["r²SCAN+rVV10 relaxation, perturbation theory with a field and Allen–Feldman sums in our DFT code (120 atoms): 1,762 s on 16 vCPUs (AMD EPYC)."]}